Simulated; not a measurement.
{"formula": "BaSrAuAs", "space_group": "F-43m", "property": "phonon spectrum", "method": {"name": "harmonic phonons by finite displacements in r²SCAN+rVV10", "program": "The DFT code for the forces and phonopy 4.13 for the interpolation, with our own scripts for the force constants and sums", "known_error": "In our tests of r²SCAN on insulators without moments, the highest optical frequency at Γ, without any longitudinal shift, was typically 1.3% from the measured one (91 crystals) and the entropy at 298 K 1.2% (62), with nine in ten within about 6 and 4%, but one soft polar mode was 30% too low."}, "notes": ["The force constants are from frozen waves at 6 distinct wavevectors, on a superlattice that is at least 15 Å across.", "The LO–TO splitting is from Born charges and ε∞ found by perturbation theory with r²SCAN.", "The optical frequencies at Γ are without the shift of the longitudinal modes.", "The sums over the modes are given whether or not the crystal survives to each temperature, and leave out anharmonicity and thermal expansion.", "An instability between the calculated wavevectors could be missed, as could a weak one to a uniform strain.", "The Debye temperature is that of a Debye spectrum with the same mean frequency, and can lie far from the usual one, which rests on the sound waves.", "The dispersion's lines are in the reciprocal axes of the conventional cell, and run from Γ up to the wave that doubles the primitive cell. A point with * is interpolated, which is least sure for the lowest branches, and can make a real mode imaginary. At ζ = 0 the longitudinal modes have their shift for that direction.", "The values leave out spin–orbit coupling."], "caution": "The crystal's structure or ground state is in some doubt; see the notes after the results.", "values": {"has_imaginary_modes": false, "highest_frequency_cm-1": 156, "optical_frequencies_at_gamma_cm-1": [63, 63, 63, 109, 109, 109, 115, 115, 115], "highest_longitudinal_frequency_at_gamma_cm-1": 156, "frequencies_at_zone_boundary_cm-1": {"L": [39, 39, 48, 77, 77, 92, 92, 93, 100, 126, 126, 133], "X": [40, 40, 50, 56, 65, 65, 79, 79, 117, 128, 128, 141]}, "dispersion_cm-1": {"(ζ, 0, 0)": {"ζ = 0": [0, 0, 0, 63, 63, 63, 109, 109, 109, 115, 115, 156], "ζ = 1/4*": [17, 17, 34, 62, 62, 69, 102, 102, 104, 120, 120, 157], "ζ = 1/2": [32, 32, 47, 59, 59, 85, 93, 94, 94, 125, 125, 154], "ζ = 3/4*": [40, 40, 49, 61, 61, 67, 85, 85, 110, 127, 127, 146], "ζ = 1": [40, 40, 50, 56, 65, 65, 79, 79, 117, 128, 128, 141]}, "(ζ, ζ, 0)": {"ζ = 0": [0, 0, 0, 63, 63, 63, 109, 109, 109, 115, 115, 156], "ζ = 1/4*": [24, 27, 41, 61, 68, 69, 96, 104, 109, 119, 119, 152], "ζ = 1/2": [37, 37, 46, 62, 79, 79, 91, 98, 115, 119, 126, 135], "ζ = 3/4*": [40, 43, 48, 59, 68, 72, 84, 98, 117, 121, 127, 133], "ζ = 1": [40, 40, 50, 56, 65, 65, 79, 79, 117, 128, 128, 141]}, "(ζ, ζ, ζ)": {"ζ = 0": [0, 0, 0, 63, 63, 63, 109, 109, 109, 115, 115, 156], "ζ = 1/8*": [17, 17, 29, 63, 64, 64, 106, 106, 107, 118, 118, 154], "ζ = 1/4*": [30, 30, 44, 67, 67, 72, 101, 101, 103, 121, 121, 148], "ζ = 3/8*": [37, 37, 47, 73, 73, 87, 96, 96, 101, 124, 124, 138], "ζ = 1/2": [39, 39, 48, 77, 77, 92, 92, 93, 100, 126, 126, 133]}}, "density_of_states": {"bin_width_cm-1": 10, "percent_of_modes": [0, 0, 1, 10, 13, 1, 13, 9, 8, 8, 8, 6, 16, 4, 2, 1]}, "mean_frequency_cm-1": 84, "mean_frequency_by_element_cm-1": {"Ba": 86, "Sr": 94, "Au": 47, "As": 111}, "debye_temperature_of_the_mean_frequency_K": 162, "widest_gap_cm-1": 6, "branch_groups": [{"branches": 3, "range_cm-1": [0, 50], "kinetic_energy_percent": {"Au": 83, "Ba": 11}}, {"branches": 9, "range_cm-1": [56, 156], "kinetic_energy_percent": {"As": 33, "Sr": 32, "Ba": 30}}], "zero_point_energy_meV_per_atom": 15.7, "vibrational_free_energy_meV_per_atom": {"50 K": 14, "100 K": 4, "200 K": -30, "298 K": -76, "600 K": -262, "1000 K": -569}, "vibrational_entropy_J_per_K_mol_atoms": {"50 K": 10.9, "100 K": 24.1, "200 K": 40.2, "298 K": 49.9, "600 K": 67.2, "1000 K": 79.9}, "isochoric_heat_capacity_J_per_K_mol_atoms": {"50 K": 15.6, "100 K": 21.8, "200 K": 24.1, "298 K": 24.5, "600 K": 24.8, "1000 K": 24.9}, "isochoric_specific_heat_at_298_K_J_per_g_K": 0.198, "mean_on_site_force_constant_N_per_m": {"Ba": 67, "Sr": 49, "Au": 28, "As": 57}, "rms_displacement_along_one_axis_at_298_K_Å": {"Ba": 0.11, "Sr": 0.117, "Au": 0.144, "As": 0.108}, "rms_displacement_along_one_axis_at_0_K_Å": {"Ba": 0.041, "Sr": 0.048, "Au": 0.044, "As": 0.047}}, "structure": {"cell": {"a": 7.752}, "sites": [["Ba", "4a", 0, 0, 0], ["Sr", "4b", 0.5, 0.5, 0.5], ["Au", "4c", 0.25, 0.25, 0.25], ["As", "4d", 0.75, 0.75, 0.75]], "relaxed_in": "r²SCAN+rVV10", "starting_structure": "a calculated one from the Alexandria database"}, "ground_state": {"method": "r²SCAN+rVV10", "program": "dft", "energy_above_hull_meV_per_atom": 44, "magnetic_order": "none"}, "notes_on_the_results": {"notes": ["The zone's boundary is listed only where a wave doubles the cell. The softest mode there has 87% of its kinetic energy on Au and 10% on Ba, and moves the atoms mostly across the wavevector. Au moves furthest.", "The remaining notes are on the crystal's structure and ground state.", "At its size, the gap in r²SCAN+rVV10 is typically 20 to 40% too narrow, by our tests, and can be under half the real one."]}, "run_times": {"this_property": ["r²SCAN+rVV10 single point (4 atoms, 8×8×8 k-mesh): 9 s on 4 vCPUs (AMD EPYC).", "r²SCAN+rVV10 single point, 18 runs: from 10 s (4 atoms, 8×8×8 k-mesh) to 56 s (16 atoms, 128 k-points) on 16 vCPUs (AMD EPYC), summing to 7.6 min.", "r²SCAN DFPT permittivity and Born charges with their ground state (4 atoms, 6×6×6 k-mesh, 10×10×10 k-mesh for the density and further k-points of its own for the field's response): 84 s on 4 vCPUs (AMD EPYC).", "phonopy, phonon spectrum and thermal properties from given force constants (4 atoms): 1 s on 4 vCPUs (AMD EPYC).", "phonopy, phonon density of states from given force constants (4 atoms): 2 s on 4 vCPUs (AMD EPYC).", "phonopy, phonon dispersion from given force constants (4 atoms): 2 s on 4 vCPUs (AMD EPYC).", "Together these used 2.1 vCPU-hours."]}}